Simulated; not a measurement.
{"material": "amorphous SiO₂/largely crystalline HfO₂ with an oxide layer of 50% Mg and 50% Nb, at 10.9×10¹⁴ cations/cm²", "family": "thinner and thicker dipole layers between amorphous silica and largely crystalline hafnia", "design": {"dopant": "Mg", "codopant": "Nb", "share": 50, "cations": 12}, "added_cations_1e14_per_cm2": {"Mg": 5.44, "Nb": 5.44}, "method": "Learned potentials made this structure. NEP89 quenched the two films, and PET-MAD relaxed them, and then, with every mass set to 25 u, melted the middle of the stack at 5000 K, held it at 3200 K for 4.5 ps, cooled it to 1400 K in 9 ps and then to 100 K, and relaxed it. r²SCAN at 500 eV (PAW, Γ point, dipole correction) then relaxed it for up to 12 steps, towards 0.12 eV/Å. Atoms tagged 0 stayed where the potentials put them, and those tagged 2 moved as one body. The undoped stacks' and crystalline oxides' values were calculated beforehand in the DFT code, with the same PAW files. A threshold shift is the vacuum step of a blank, which is the same stack with a layer of HfO₂, less this stack's. The blank's layer has as many cations as this one. What HSE06 adds to the blank is taken from a blank with eight. No cell was tested for whether bonds still join the silica to the hafnia.", "check_against_measurements": "At this dose the method failed its check. With La, Al and Y, mean shifts from the blank were 0.37 V off, where predicting no shift gives 0.29, though the three came out in the measured order. From the stack with no layer, which wasn't the check's zero, they were 0.20 V off. The measured values were interpolated or scaled from other doses, and the other elements and quantities are unchecked at this one. Measured with Mg alone, in other stacks: −0.2 V (Ritzenthaler et al., ICICDT 2015) and −0.5 V (Sato et al., VLSI Symposium 2008), both at unknown doses. No measured shift was compared for Nb.", "limits": "There is no silicon channel, gate metal or fixed charge, and the layer was put at the interface by hand. The potentials have no explicit long-range electrostatics. PET-MAD's energies favour large dipoles more than r²SCAN's do, so it probably exaggerates differences between layers. The slab's free faces can set its gap. The melt's height is fixed by an assumed volume for each oxide, which the added thickness mostly repeats.", "note": "This is one small glass. Its step scatters from glass to glass by 0.6 to 1.2 V, depending on the layer, so only the mean of many is a prediction. A state's shares are as the DFT code divides it among the atoms, and another division would give other shares.", "zero_of_the_shifts": "The blank only adds HfO₂ to HfO₂, which should shift nothing, yet its vacuum step lies 0.41 ± 0.05 V from that of the stack with no layer, for an unknown cause. So the zero of these shifts is unsure by about that much, and those from the blank were mostly more negative than the measured ones. This layer's mean shift is negative from the blank and positive from the stack with no layer, so the calculation doesn't show which way it moves a threshold.", "threshold_shift_of_all_cells_V": {"mean": -0.16, "standard_error": 0.075, "cells": 128, "mean_from_the_stack_with_no_layer": 0.25}, "r2SCAN": {"vacuum_step_hafnia_less_silica_eV": -1.416, "slab_gap_eV": 3.204, "highest_filled_state_shares": {"O": 0.94, "Si": 0.04, "Hf": 0.0, "Nb": 0.01, "Mg": 0.01}, "lowest_empty_state_shares": {"O": 0.3, "Si": 0.0, "Hf": 0.06, "Nb": 0.64, "Mg": 0.0}, "threshold_shift_V": -0.037, "largest_force_left_eV_per_angstrom": 0.072, "dopants": {"Mg": {"effective_coordination_number": 4.45, "oxygen_bond_angstrom": 2.029, "share_of_its_oxygens_on_Si": 0.35, "share_of_its_oxygens_on_Hf": 0.52}, "Nb": {"effective_coordination_number": 4.36, "oxygen_bond_angstrom": 1.899, "share_of_its_oxygens_on_Si": 0.19, "share_of_its_oxygens_on_Hf": 0.58}}, "Si_O_Si_bridges": 41, "oxygens_on_one_Si": 13, "O_O_bonds": 0}, "structure_from_the_learned_potentials": {"cell_angstrom": [10.5, 10.5, 30.0], "elements": "O Si O Si O O Si Si O Si O Si O O O O Si O O O O Si Si O O O Si O O O O O Si O O O O Si O O O O Si O O Si Si Si O O O Si O O Si O O O O O O Si Si O O O O O Si Si Si Si O O O O O Hf O Hf O Hf O O O O Hf O O O Hf O O O Hf Hf O O O O O Hf O O O Hf O O O O O Hf Hf Hf Hf Hf Hf O O Hf O O O O Hf Hf O Hf O O Hf O Hf O O O O Hf Hf Hf O O O O O O O O O Nb Nb O O Nb Nb Nb O O O O Mg O Mg O O O O Nb Mg O Mg O Mg O O O Mg", "tags": "110001111000001110101000011001101010100010010100000011001001111111111100121211121111221212211211111221221222122112122122212212122222111122121211111111111111111111111111111111111", "positions_angstrom": [[2.245, 9.562, 12.979], [7.266, 3.743, 10.72], [5.775, 4.204, 5.509], [0.482, 7.724, 6.152], [7.397, 4.171, 7.519], [2.641, 3.626, 9.97], [5.181, 0.018, 10.321], [4.233, 7.545, 11.526], [6.286, 3.703, 11.938], [7.151, 4.893, 6.072], [1.87, 5.605, 8.388], [2.647, 4.184, 8.398], [4.549, 8.046, 6.41], [10.038, 4.964, 7.384], [6.814, 2.628, 9.577], [7.315, 5.184, 9.975], [6.467, 6.494, 9.743], [0.224, 9.252, 5.608], [7.572, 7.712, 9.726], [6.677, 8.81, 7.523], [5.027, 0.726, 11.711], [1.114, 0.074, 6.06], [10.056, 5.0, 5.752], [2.691, 8.866, 8.313], [0.391, 0.531, 7.429], [1.4, 4.904, 11.933], [1.935, 3.433, 11.453], [0.072, 7.45, 7.728], [1.223, 1.496, 5.279], [0.151, 6.143, 10.014], [8.794, 1.572, 12.663], [8.544, 4.627, 5.248], [2.958, 9.652, 9.651], [0.797, 4.043, 5.272], [2.947, 2.916, 12.67], [3.434, 2.932, 5.564], [6.607, 10.188, 9.667], [5.918, 7.465, 7.041], [4.088, 4.281, 7.662], [10.306, 6.548, 5.27], [4.555, 8.036, 12.995], [8.363, 1.619, 7.614], [0.286, 5.98, 8.408], [0.684, 2.393, 11.482], [2.669, 10.062, 6.114], [7.859, 6.655, 14.965], [9.507, 0.617, 8.236], [7.537, 9.067, 8.869], [5.611, 6.534, 8.333], [2.092, 7.518, 6.1], [8.942, 9.605, 8.341], [4.738, 3.371, 6.466], [8.85, 3.43, 10.94], [9.624, 1.136, 9.838], [7.131, 2.637, 8.003], [1.788, 3.089, 7.526], [0.683, 7.568, 12.082], [5.706, 2.26, 7.236], [6.842, 6.506, 6.104], [8.515, 7.359, 13.647], [3.909, 0.454, 9.356], [9.605, 2.035, 11.243], [7.894, 1.375, 14.064], [5.433, 6.655, 10.955], [0.64, 3.822, 15.087], [2.84, 6.868, 11.004], [4.278, 8.961, 10.521], [1.611, 9.627, 10.475], [1.105, 9.168, 11.989], [1.271, 6.35, 11.223], [1.808, 2.898, 5.888], [3.081, 8.616, 6.748], [5.754, 9.619, 17.378], [2.068, 9.059, 24.748], [9.133, 8.098, 20.794], [5.568, 9.057, 24.744], [5.553, 5.507, 21.045], [0.309, 6.944, 20.646], [9.086, 2.829, 20.926], [3.819, 2.66, 24.31], [0.278, 3.1, 19.15], [2.015, 9.444, 19.16], [7.157, 3.106, 19.196], [4.461, 3.037, 19.707], [3.821, 4.129, 22.919], [7.32, 4.128, 22.928], [5.633, 4.54, 19.211], [2.077, 6.616, 24.692], [0.686, 6.365, 16.501], [0.318, 4.132, 22.932], [7.318, 2.655, 24.315], [9.066, 0.263, 21.008], [5.902, 1.884, 16.923], [9.068, 6.615, 24.7], [3.77, 6.907, 20.618], [0.245, 1.642, 20.617], [8.322, 10.336, 14.563], [3.723, 0.377, 18.758], [2.066, 5.492, 21.075], [2.072, 3.808, 24.74], [7.322, 1.403, 22.728], [5.442, 9.438, 19.364], [3.827, 6.658, 22.734], [0.311, 1.406, 22.733], [2.021, 8.041, 20.777], [5.571, 5.247, 23.216], [0.316, 9.378, 22.934], [7.321, 6.656, 22.737], [5.547, 8.027, 20.873], [3.817, 9.378, 22.927], [9.066, 3.807, 24.748], [9.008, 4.252, 19.55], [9.806, 4.958, 16.031], [3.82, 7.909, 24.321], [3.744, 1.492, 20.593], [0.318, 7.911, 24.328], [9.068, 5.248, 23.224], [0.4, 0.288, 19.125], [5.57, 1.364, 24.68], [7.318, 7.908, 24.324], [3.817, 1.403, 22.728], [9.069, 5.584, 21.132], [7.32, 9.375, 22.93], [5.57, 6.614, 24.694], [9.221, 9.572, 19.271], [0.317, 2.66, 24.318], [3.616, 6.865, 16.189], [5.569, 10.491, 23.211], [0.32, 6.658, 22.742], [9.066, 9.059, 24.752], [2.067, 10.495, 23.217], [5.566, 3.806, 24.741], [7.366, 7.037, 20.661], [3.802, 8.332, 19.092], [2.127, 0.208, 20.998], [3.677, 5.567, 19.092], [2.067, 1.368, 24.685], [9.067, 10.495, 23.218], [4.43, 0.528, 16.694], [2.071, 5.248, 23.218], [5.593, 0.45, 20.82], [9.064, 1.365, 24.691], [6.497, 7.422, 15.374], [7.426, 5.71, 19.17], [8.294, 2.166, 15.465], [8.874, 3.876, 17.45], [7.093, 9.4, 12.384], [5.413, 4.737, 17.231], [8.17, 0.857, 18.409], [3.669, 5.128, 16.642], [1.857, 4.265, 19.439], [1.792, 9.324, 17.032], [7.314, 8.578, 19.125], [2.064, 2.713, 14.587], [8.677, 9.16, 13.153], [0.196, 8.215, 16.587], [1.141, 1.228, 14.295], [4.222, 9.878, 15.068], [3.508, 4.255, 15.056], [9.169, 9.242, 17.237], [5.095, 2.472, 12.646], [6.291, 1.379, 13.884], [7.51, 1.619, 20.727], [0.311, 5.493, 19.22], [0.327, 8.21, 18.919], [2.079, 2.779, 20.722], [8.22, 5.09, 14.811], [7.669, 2.222, 17.307], [5.343, 10.067, 13.298], [2.298, 4.068, 17.644], [4.633, 7.895, 14.95], [3.065, 1.776, 15.918], [7.339, 8.428, 16.997], [0.224, 8.797, 14.887], [10.098, 9.802, 12.071], [8.792, 6.945, 16.31], [1.959, 9.977, 14.82]]}, "structure_after_r2SCAN": {"cell_angstrom": [10.5, 10.5, 30.0], "elements": "O Si O Si O O Si Si O Si O Si O O O O Si O O O O Si Si O O O Si O O O O O Si O O O O Si O O O O Si O O Si Si Si O O O Si O O Si O O O O O O Si Si O O O O O Si Si Si Si O O O O O Hf O Hf O Hf O O O O Hf O O O Hf O O O Hf Hf O O O O O Hf O O O Hf O O O O O Hf Hf Hf Hf Hf Hf O O Hf O O O O Hf Hf O Hf O O Hf O Hf O O O O Hf Hf Hf O O O O O O O O O Nb Nb O O Nb Nb Nb O O O O Mg O Mg O O O O Nb Mg O Mg O Mg O O O Mg", "tags": "110001111000001110101000011001101010100010010100000011001001111111111100121211121111221212211211111221221222122112122122212212122222111122121211111111111111111111111111111111111", "positions_angstrom": [[2.427, 9.478, 12.852], [7.344, 3.758, 10.7], [5.775, 4.204, 5.509], [0.482, 7.724, 6.152], [7.397, 4.171, 7.519], [2.694, 3.63, 9.944], [5.219, 0.063, 10.275], [4.266, 7.579, 11.473], [6.419, 3.708, 11.956], [7.151, 4.893, 6.072], [1.87, 5.605, 8.388], [2.647, 4.184, 8.398], [4.549, 8.046, 6.41], [10.038, 4.964, 7.384], [6.837, 2.642, 9.58], [7.355, 5.196, 9.956], [6.475, 6.483, 9.73], [0.224, 9.252, 5.608], [7.558, 7.72, 9.731], [6.677, 8.81, 7.523], [5.117, 0.763, 11.672], [1.114, 0.074, 6.06], [10.056, 5.0, 5.752], [2.691, 8.866, 8.313], [0.391, 0.531, 7.429], [1.476, 4.941, 11.892], [1.99, 3.459, 11.412], [0.072, 7.45, 7.728], [1.223, 1.496, 5.279], [0.144, 6.132, 10.011], [8.864, 1.581, 12.577], [8.544, 4.627, 5.248], [3.006, 9.697, 9.606], [0.797, 4.043, 5.272], [3.049, 2.909, 12.556], [3.434, 2.932, 5.564], [6.638, 10.23, 9.624], [5.918, 7.465, 7.041], [4.088, 4.281, 7.662], [10.306, 6.548, 5.27], [4.717, 8.071, 12.904], [8.363, 1.619, 7.614], [0.286, 5.98, 8.408], [0.745, 2.425, 11.446], [2.669, 10.062, 6.114], [8.009, 6.629, 14.741], [9.507, 0.617, 8.236], [7.537, 9.067, 8.869], [5.611, 6.534, 8.333], [2.092, 7.518, 6.1], [8.942, 9.605, 8.341], [4.738, 3.371, 6.466], [8.936, 3.45, 10.858], [9.675, 1.137, 9.81], [7.131, 2.637, 8.003], [1.788, 3.089, 7.526], [0.663, 7.637, 11.986], [5.706, 2.26, 7.236], [6.842, 6.506, 6.104], [8.643, 7.303, 13.402], [3.952, 0.498, 9.312], [9.676, 2.053, 11.185], [8.03, 1.332, 13.981], [5.401, 6.606, 10.906], [0.853, 3.837, 14.851], [2.842, 6.949, 10.979], [4.329, 8.995, 10.464], [1.657, 9.716, 10.416], [1.204, 9.21, 11.922], [1.286, 6.387, 11.188], [1.808, 2.898, 5.888], [3.081, 8.616, 6.748], [6.118, 9.706, 17.102], [2.442, 9.121, 24.441], [9.481, 8.13, 20.515], [5.942, 9.119, 24.437], [5.916, 5.559, 20.737], [0.66, 6.978, 20.344], [9.476, 2.854, 20.653], [4.193, 2.721, 24.003], [0.645, 3.115, 18.848], [2.355, 9.455, 18.841], [7.523, 3.153, 18.981], [4.861, 3.05, 19.401], [4.195, 4.191, 22.612], [7.694, 4.19, 22.621], [6.001, 4.584, 18.91], [2.451, 6.678, 24.385], [0.891, 6.349, 16.234], [0.692, 4.194, 22.624], [7.692, 2.717, 24.007], [9.452, 0.294, 20.729], [6.22, 1.999, 16.767], [9.442, 6.677, 24.392], [4.13, 6.949, 20.306], [0.629, 1.661, 20.304], [8.425, 10.279, 14.474], [4.06, 0.408, 18.462], [2.428, 5.539, 20.77], [2.446, 3.869, 24.433], [7.696, 1.464, 22.421], [5.797, 9.476, 19.078], [4.201, 6.719, 22.426], [0.685, 1.468, 22.426], [2.376, 8.081, 20.46], [5.945, 5.308, 22.909], [0.69, 9.439, 22.627], [7.695, 6.717, 22.43], [5.894, 8.072, 20.582], [4.191, 9.439, 22.62], [9.44, 3.868, 24.441], [9.393, 4.274, 19.291], [10.005, 4.974, 15.748], [4.194, 7.97, 24.013], [4.114, 1.526, 20.288], [0.692, 7.972, 24.02], [9.442, 5.309, 22.916], [0.75, 0.298, 18.816], [5.944, 1.425, 24.373], [7.692, 7.969, 24.017], [4.191, 1.464, 22.421], [9.445, 5.629, 20.835], [7.694, 9.436, 22.622], [5.944, 6.675, 24.386], [9.557, 9.593, 19.007], [0.691, 2.721, 24.011], [3.798, 6.815, 15.967], [5.943, 10.553, 22.904], [0.694, 6.72, 22.435], [9.44, 9.12, 24.445], [2.441, 10.556, 22.91], [5.94, 3.867, 24.433], [7.712, 7.069, 20.356], [4.163, 8.359, 18.775], [2.482, 0.255, 20.689], [4.028, 5.572, 18.801], [2.441, 1.429, 24.377], [9.441, 10.556, 22.91], [4.778, 0.618, 16.447], [2.445, 5.31, 22.911], [5.948, 0.474, 20.534], [9.438, 1.426, 24.384], [6.689, 7.436, 15.194], [7.795, 5.737, 18.877], [8.557, 2.152, 15.301], [9.204, 3.883, 17.208], [7.289, 9.441, 12.248], [5.783, 4.797, 16.933], [8.446, 0.851, 18.249], [4.017, 5.082, 16.359], [2.221, 4.303, 19.147], [2.065, 9.29, 16.724], [7.649, 8.587, 18.839], [2.29, 2.718, 14.472], [8.851, 9.136, 13.038], [0.443, 8.196, 16.325], [1.421, 1.194, 14.242], [4.433, 9.9, 14.903], [3.843, 4.21, 14.766], [9.471, 9.267, 16.987], [5.211, 2.493, 12.652], [6.415, 1.349, 13.874], [7.898, 1.641, 20.427], [0.679, 5.515, 18.924], [0.656, 8.218, 18.625], [2.462, 2.822, 20.407], [8.339, 5.054, 14.623], [7.984, 2.246, 17.14], [5.544, 10.051, 13.178], [2.629, 4.081, 17.338], [4.835, 7.928, 14.839], [3.366, 1.845, 15.798], [7.657, 8.507, 16.697], [0.384, 8.779, 14.627], [10.256, 9.946, 12.055], [9.014, 6.972, 16.024], [2.243, 9.946, 14.693]]}, "run_times": ["melt and quench of 2 cells with the learned potential PET-MAD, 64 runs (177 atoms): 2,523 to 6,088 s each on 4 vCPUs (AMD EPYC, Intel Xeon).", "r²SCAN relaxation, 128 runs (177 atoms): 108 to 919 s each on 16 vCPUs (AMD EPYC, Intel Xeon).", "HSE06 single point, 4 runs (177 atoms): 481 to 632 s each on 16 vCPUs (AMD EPYC)."]}